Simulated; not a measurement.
{"formula": "C20H26N4NiO8", "space_group": "P-1", "property": "orbital make-up of the electronic states", "method": {"name": "r²SCAN+rVV10, with Löwdin's projections of the states", "program": "our DFT code", "known_error": "In our tests on 61 crystals, our DFT code and VASP agreed within 0.05 eV on a centre and 1 point on a share nine times in ten, but another choice of orbitals often changes a share by 10 to 60% of itself, and typically moves a centre by 0.1 eV, or by 0.3 for an early metal's d and 0.7 for a metal's p."}, "notes": ["Our DFT code projects the states on free atoms' orbitals, made orthogonal by Löwdin's method, and our own script averages over energy, so counts and shares are approximate.", "A shell's centre is the mean energy of the middle 80% of its filled states, over all its element's atoms, and its marks are the means around their 10% and 90% points. Its count includes its share of the bonds, so a formally empty shell has one too.", "Energies are from the valence-band top, and states are counted down to −12 eV. A shell may have gaps between its marks, so its centre is a mean and needn't be a level. Weight in a distant band can pull a mark far out, and the centre too.", "The shares of the highest filled and the lowest empty state are means over any states that are degenerate with them. Those within 0.3 eV can differ, since a flatter band nearby can outweigh that state.", "The rest of the states lies in shells that aren't named, such as most elements' outer s, or in no orbital, as between the atoms. Most metals' empty p shells aren't projected on, so their neighbours' counts and shares take in part of that weight."], "caution": "Some of these results are doubtful; see the notes after them.", "structure": {"cell": {"a": 6.253, "b": 6.863, "c": 12.391, "alpha": 91.02, "beta": 100.32, "gamma": 98.42}, "sites": [["N", "2i", 0.041, 0.7661, 0.471], ["N", "2i", 0.1989, 0.2126, 0.9709], ["H", "2i", 0.0083, 0.284, 0.6983], ["H", "2i", 0.073, 0.6963, 0.6317], ["H", "2i", 0.0589, 0.3665, 0.0516], ["H", "2i", 0.1115, 0.0738, 0.6564], ["H", "2i", 0.2143, 0.0909, 0.277], ["H", "2i", 0.2385, 0.547, 0.8207], ["H", "2i", 0.2529, 0.3131, 0.6411], ["H", "2i", 0.3501, 0.755, 0.4296], ["H", "2i", 0.2992, 0.9943, 0.4658], ["H", "2i", 0.3499, 0.416, 0.3412], ["H", "2i", 0.315, 0.7984, 0.1883], ["H", "2i", 0.3534, 0.8218, 0.5687], ["H", "2i", 0.4698, 0.3513, 0.9178], ["Ni", "1a", 0, 0, 0], ["C", "2i", 0.0481, 0.3029, 0.4447], ["C", "2i", 0.0915, 0.2258, 0.6372], ["C", "2i", 0.2743, 0.8385, 0.4844], ["C", "2i", 0.2815, 0.8526, 0.871], ["C", "2i", 0.3362, 0.69, 0.818], ["C", "2i", 0.3624, 0.2121, 0.9199], ["C", "2i", 0.3569, 0.1043, 0.238], ["C", "2i", 0.409, 0.0409, 0.8678], ["C", "2i", 0.4114, 0.9431, 0.187], ["C", "2i", 0.4846, 0.2902, 0.2353], ["O", "2i", 0.1131, 0.8247, 0.9218], ["O", "2i", 0.1845, 0.3975, 0.0128], ["O", "2i", 0.2471, 0.3606, 0.4494], ["O", "2i", 0.4389, 0.453, 0.2832]], "relaxed_in": "r²SCAN+rVV10", "starting_structure": "a measured one from the Crystallography Open Database"}, "values": {"filled_shells": {"N 2p": {"electrons_per_atom": 3.1, "centre_eV": -6.21, "lower_mark_eV": -9.7, "upper_mark_eV": -1.9}, "H 1s": {"electrons_per_atom": 0.6, "centre_eV": -6.88, "lower_mark_eV": -10.4, "upper_mark_eV": -4.0}, "Ni 3d": {"electrons_per_atom": 8.5, "centre_eV": -1.51, "lower_mark_eV": -4.9, "upper_mark_eV": -0.3}, "C 2p": {"electrons_per_atom": 2.7, "centre_eV": -6.14, "lower_mark_eV": -9.9, "upper_mark_eV": -2.1}, "O 2p": {"electrons_per_atom": 4.5, "centre_eV": -5.16, "lower_mark_eV": -9.3, "upper_mark_eV": -2.1}}, "shares_within_0.3_eV_of_the_valence_band_top_percent": {"Ni 3d": 44, "C 2p": 28, "O 2p": 20, "N 2p": 6, "the rest": 1}, "shares_within_0.3_eV_of_the_conduction_band_bottom_percent": {"Ni 3d": 58, "O 2p": 18, "N 2p": 9, "C 2p": 3, "H 1s": 2, "the rest": 11}, "shares_of_the_highest_filled_state_percent": {"Ni 3d": 39, "C 2p": 29, "O 2p": 23, "N 2p": 8, "the rest": 1}, "shares_of_the_lowest_empty_state_percent": {"Ni 3d": 58, "O 2p": 17, "N 2p": 8, "C 2p": 3, "H 1s": 2, "the rest": 12}}, "ground_state": {"method": "r²SCAN+rVV10", "program": "our DFT code", "energy_above_hull_meV_per_atom": 228, "magnetic_order": "none"}, "notes_on_the_results": {"notes": ["What a shell has below the lowest energy that is counted, as in the 2s bands of N, O and F, is left out, so its count can be short. That limit may run through a band here, so the marks and centres of H 1s may depend on it.", "The remaining notes are on the crystal's structure and ground state.", "The crystal's relaxation moved far from the starting structure.", "Its volume ends 9% smaller than in the measured structure from which it began. The calculation leaves out thermal and zero-point expansion.", "In our tests on crystals of molecules, so narrow a gap in r²SCAN+rVV10 was typically 40 to 50% narrower than HSE06's."]}, "run_times": {"this_property": ["Our DFT code, r²SCAN+rVV10 single point with density of states (59 atoms, 48 k-points, 360-point k-mesh for the density of states): 3.4 min on 16 vCPUs (Intel Xeon)."]}}